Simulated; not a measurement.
{"formula": "PbSe2", "space_group": "Pa-3", "property": "doping limits", "method": {"name": "r²SCAN+rVV10 supercells of the charged native defects, at one k-point, corrected for their size, and set against HSE06's band edges", "program": "VASP 6.6.1, with our DFT code for the band edges and the permittivity, and pydefect 0.10.1 for the correction", "known_error": "Where two crystals' limits differed by 0.75 eV or more, the one with the lower value had reached the higher measured carrier density in 26 of 26 p-type pairs, mostly against three oxides, and 36 of 47 n-type ones, and in wide gaps the limits can be too hopeful by 0.7 eV or more."}, "notes": ["A limit is the Fermi level at which the first of these native defects costs nothing, and says nothing of whether a dopant dissolves or is shallow.", "The remaining notes are on the crystal's structure and ground state.", "The ground state's two gaps alone don't show whether spin–orbit coupling has inverted the bands.", "Without spin–orbit coupling, the gap in r²SCAN+rVV10 of a compound of Pb, Bi or Po can be far wider than the real one, as it is in PbTe and Bi₂Te₃.", "With spin–orbit coupling a gap in r²SCAN+rVV10 is usually too narrow, unless the bands are inverted, so it needn't be nearer the real one than the gap without."], "caution": "Some of these results are doubtful; see the notes after them.", "values": {"host_band_gap_eV": 0.92, "p_type_limit_above_valence_band_eV": null, "n_type_limit_below_conduction_band_eV": null, "growth_for_these_limits": "the only one that competing phases leave"}, "structure": {"cell": {"a": 7.179}, "sites": [["Pb", "4a", 0, 0, 0], ["Se", "8c", 0.4048, 0.4048, 0.4048]], "relaxed_in": "r²SCAN+rVV10", "starting_structure": "a calculated one from the Open Quantum Materials Database"}, "ground_state": {"method": "r²SCAN+rVV10", "program": "our DFT code", "energy_above_hull_meV_per_atom": 67, "magnetic_order": "none"}, "repeats": [{"of": "the study of doping limits", "report": ["Where the record gives no value, any figure that this repeat has for it isn't a value either.", "The doping limits weren't repeated."]}], "notes_on_the_results": {"notes": ["The limits are from vacancies of Pb and Se; the vacancy of a whole Se₂ group; interstitial Pb and Se; the antisites Pb on Se and Se on Pb. Net charges are in brackets, with any spin. The elements' usual charges are no guide here, so each is taken with its electrons paired at growing charges of both signs, up to one that is too great for it, and beyond 4 only as far as its ions' full charges lead. Unpaired electrons are tried where one of those states has a level for them. A listed state needn't be the defect's stable one anywhere in the gap, and at a high charge may include carriers that the host traps beside it. A defect that rebuilds its bonds in a way that wasn't calculated may cost less, which would make a limit too hopeful. No group was calculated as an interstitial. The supercell has 48 atoms, and its images lie 12.4 Å apart. There, at one mean-value k-point, away from Γ, VASP relaxed 62 defect structures with PBEsol, and then, with r²SCAN+rVV10, each defect's best at each charge that it held. A relaxation stops, often at its first step in the second functional, once it is predicted to gain under 4 meV more in the first or 8 meV in the second, and that gain is counted. One that runs out of steps may have up to 50 meV left. The size correction (after Kumagai and Oba) uses a static permittivity of 24.", "Aligned by the mean electrostatic potential, HSE06's valence-band top lies 0.11 eV below r²SCAN+rVV10's, and its conduction-band bottom 0.26 eV above r²SCAN+rVV10's, whose gap is 0.54 eV with the supercell's settings. These values leave out spin–orbit coupling, which narrows the ground state's gap by 0.44 eV. The chemical potentials are bounded by the crystal's competing phases, calculated in our DFT code with r²SCAN+rVV10 at 0 K. Any lower form of its own formula is ignored. These energies put the crystal 67 meV per atom above its competing phases of other formulas, so it is taken as level with them, which narrows the chemical potentials' range or fixes them. No growth is in equilibrium with so unstable a crystal. Its own atoms' chemical potentials are on average 0.07 eV higher than those that are used, and one element's may be many times that, which could shift a limit either way.", "p-type limit: not settled, since the whole cell rearranged around one form of interstitial Pb (2+), which might pin first. The structures that did settle put it at −0.85 eV or more, counted from the valence-band top into the gap. Only with the Fermi level at that value would Se on Pb (2+) cost nothing. This is with chemical potentials, counted from the elements at 0 K, of −1.34 eV for Pb and 0.00 eV for Se, in equilibrium with elemental Se and solid PbSe from the Materials Project.", "In that growth, with the Fermi level at the valence-band top, the formation energies, in the order in which the donors would pin it, are 1.69 eV for Se on Pb (2+), 2.25 eV for the Se₂ vacancy (2+), 2.79 eV for interstitial Pb (2+) and 3.07 eV for Pb on Se (2+). Se on Pb (2+) has 6 Se at 2.63 to 2.89 Å, where Pb had 6 Se at 3.06 Å.", "n-type limit: not settled, since the whole cell rearranged around the Pb vacancy (4−), the Se vacancy (2−), the Se vacancy (4−), interstitial Pb (2−), interstitial Pb (4−), interstitial Se (4−), Pb on Se (4−), Se on Pb (4−) and Se on Pb (6−), which might pin first. The structures that did settle put it at 1.02 eV or more, counted from the conduction-band bottom into the gap. With the Fermi level at that value, the Pb vacancy (2−) costs nothing. This is in the same growth.", "In that growth, with the Fermi level at the conduction-band bottom, the formation energies, in the order in which the acceptors would pin it, are −2.04 eV for the Pb vacancy (2−), −1.68 eV for Se on Pb (2−) and −1.32 eV for interstitial Se (2−). For the Se₂ vacancy (2−), the Se₂ vacancy (4−) and Pb on Se (2−) there is only a rough estimate from PBEsol, by which each would pin the Fermi level later. Around the Pb vacancy (2−), its 6 nearest Se (at first 3.06 Å away) move about 0.25 Å inwards.", "The Pb vacancy (2+), the Pb vacancy (+), the Se vacancy (2+), the Se vacancy (+), the Se₂ vacancy (4+), the Se₂ vacancy (3+), interstitial Pb (4+), interstitial Pb (+), interstitial Pb (3+), interstitial Se (2+), interstitial Se (+), Pb on Se (4+), Pb on Se (+), Pb on Se (3+), Se on Pb (4+), Se on Pb (+) and Se on Pb (3+) are left out, since each doesn't hold that charge here, and takes electrons from the valence band or from distant atoms. Whether a defect holds a charge was tested only in PBEsol or r²SCAN, so a state that is left out might be held with the Fermi level between r²SCAN's band edge and HSE06's. A hole or an electron in a wide orbital that is made of a band's own states is taken to move with that band's edge from r²SCAN to HSE06. The formation energies above include that change, which is 0.45 eV for Pb on Se (2+).", "The remaining notes are on the crystal's structure and ground state.", "Another structure of this formula, one from the Materials Project in space group I4/mcm, lies 37 meV per atom below the crystal."]}, "run_times": {"this_property": ["Our DFT code, r²SCAN single point, 2 runs (12 atoms): 8 s (32 k-points) and 10 s (108 k-points) on 4 vCPUs (AMD EPYC).", "Our DFT code, r²SCAN single point with band energies, 3 runs (12 atoms, 54 k-points): from 10 s (bands at 7 k-points) to 17 s (bands at 36 k-points) on 4 vCPUs (AMD EPYC), summing to 40 s.", "Our DFT code, HSE06 single point with band energies (12 atoms, 54 k-points, bands at 2 k-points): 82 s on 16 vCPUs (AMD EPYC).", "Our DFT code, r²SCAN single point with band energies (12 atoms, 54 k-points, bands at 4 k-points): 8 s on 4 vCPUs (AMD EPYC).", "Our DFT code, r²SCAN DFPT Γ-point phonons, permittivity and Born charges with their ground state (12 atoms, 54 k-points, 6×6×6 k-mesh for the density and further k-points of its own for the field's response): 64 s on 16 vCPUs (AMD EPYC).", "pydefect, finite-size charge corrections, 69 runs: 2 to 4 s each on 4 vCPUs, summing to 2.8 min.", "Its runs, timed or not, include those on the perfect crystal, and any on an element, but not those behind its hull of competing phases."]}}